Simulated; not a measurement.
{"formula": "LiTi2(PO4)3", "space_group": "R-3c", "property": "refractive index and optical absorption", "method": {"name": "r²SCAN by independent particles, moved to HSE06's gap, without excitons, local fields, phonons or spin–orbit coupling", "program": "dft", "known_error": "In our tests on 54 crystals with direct gaps over 1.2 eV, it missed the refractive index measured below the gap by 3% on average, while Abbe numbers were about a quarter too high, and absorption near the edge was often only half the measured."}, "notes": ["The onsets share the error of HSE06's gap. In our tests on 35 oxides of early transition metals to which it gave over 4 eV, HSE06's gap was always wider than the measured one, mostly an edge of absorption, by 1.0 eV on average.", "The remaining notes are on the crystal's structure and ground state.", "The gap in r²SCAN is typically 20 to 30% too narrow, by our tests."], "values": {"refractive_index_at_long_wavelengths": 1.82, "electronic_permittivity": 3.32, "refractive_index_at_589_nm": 1.87, "refractive_index_at_589_nm_by_polarisation": {"across c": 1.87, "along c": 1.86}, "birefringence_at_long_wavelengths": 0.002, "birefringence_at_589_nm": 0.005, "abbe_number": 24, "onset_of_direct_absorption_at_1_per_μm_eV": 4.59, "onset_above_band_gap_eV": 0.27, "onset_of_direct_absorption_at_10_per_μm_eV": 4.74, "direct_absorption_at_589_nm_per_μm": 0, "efficiency_of_an_ideal_solar_cell_0.5_μm_thick_by_direct_absorption_percent": 0.0}, "structure": {"cell": {"a": 8.546, "c": 20.785}, "sites": [["Li", "6b", 0, 0, 0], ["Ti", "12c", 0, 0, 0.1409], ["P", "18e", 0.2909, 0, 0.25], ["O", "36f", 0.0009, 0.1878, 0.1899], ["O", "36f", 0.0233, 0.1879, 0.9203]], "relaxed_in": "r²SCAN", "starting_structure": "a measured one from the Crystallography Open Database"}, "ground_state": {"method": "r²SCAN", "program": "dft", "energy_above_hull_meV_per_atom": 0, "magnetic_order": "none"}, "notes_on_the_results": {"notes": ["Every transition is moved up by 1.32 eV, which makes the least direct gap 4.32 eV, as in HSE06. That is also its band gap.", "The transition across r²SCAN's least direct gap, at Γ, is forbidden or nearly so: its Kane energy 2|p|²/m is under 0.01 eV. The first transition at that point whose mean Kane energy is 1 eV or more lies 0.40 eV higher.", "Some polarisation reaches 1 per μm at 4.57 eV, and at 4.72 eV all of them do, a spread of 0.15 eV. By axis, it is first reached at 4.57 eV across c and 4.72 eV along c.", "Up to 11 eV, the mean ε₂, smoothed, has peaks of 5.3 at 5.5 eV, 1.9 at 7.3 eV, 2.4 at 8.6 eV and 1.7 at 10.3 eV."]}, "run_times": {"this_property": ["HSE06 single point with band energies (36 atoms, 3×3×3 k-mesh, bands at 4 k-points): 54 s on 16 vCPUs (AMD EPYC).", "r²SCAN single point with independent-particle optics, 2 runs (36 atoms, 50 k-points): 27 s (1 k-point for the optics, 74 empty bands) and 9.1 min (119 empty bands) on 4 vCPUs (AMD EPYC).", "Together these used 53 vCPU-minutes."]}}